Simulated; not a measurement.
{"formula": "YHf3Fe8", "space_group": "R3m", "property": "magnetocrystalline anisotropy and orbital moments", "method": {"name": "r²SCAN with spin–orbit coupling, in the projected form, by second variation, summed by tetrahedra, without the spins' canting", "program": "dft", "known_error": "On 20 ferromagnetic metals in our tests, given their measured structures and orders, it had the measured easy direction for 16 and the anisotropy constant within a factor of two for 10, but another order can reverse its sign. r²SCAN has no unique form for spins that can tilt. On 60 random magnets with small cells, in the DFT code but with smearing, older PAW data and coarser k-meshes, the spin–orbit part in its multicollinear form, which we trust less, differed from the projected form's by a median of 21%, and had the other sign for 6."}, "notes": ["The anisotropy field is 2K/M, the magnetic hardness is √(K/μ₀M²), and the bound on the energy product is for a coercivity as large as that field.", "With so heavy an element, second variation can be a third off a self-consistent result.", "The anisotropy is for 0 K, and includes the dipolar energy. We haven't tested the orbital moments against measurements.", "An element's sites are numbered as they come in the structure.", "The remaining notes are on the crystal's structure and ground state.", "r²SCAN puts the magnetic metals Cr, Fe and Co too low in energy beside many of their compounds, so one that has been made can seem unstable, most of all where that element is among its competing phases.", "r²SCAN can give a metal moments that are too large, or that the real one lacks, and can choose the wrong order."], "values": {"anisotropy_constant_MJ_per_m3": 0.98, "anisotropy_energy_meV_per_magnetic_atom": 0.14, "easy_axis": "c", "direction_is_clear_of_the_k_point_error": true, "anisotropy_field_T": 2.6, "magnetic_hardness_parameter": 1.18, "bound_on_the_energy_product_kJ_per_m3": 175, "spin_magnetisation_T": 0.94, "orbital_moments_μB": {"spins along c": {"Y": -0.008, "Hf1": -0.058, "Hf2": -0.043, "Hf3": -0.038, "Fe1": 0.059, "Fe2": 0.064, "Fe3": 0.044, "Fe4": 0.048}, "spins along a": {"Y": -0.004, "Hf1": -0.046, "Hf2": -0.047, "Hf3": -0.05, "Fe1": 0.047, "Fe2": 0.041, "Fe3": 0.051, "Fe4": 0.052}}}, "structure": {"cell": {"a": 5.026, "c": 24.656}, "sites": [["Y", "3a", 0, 0, 0], ["Hf", "3a", 0, 0, 0.126], ["Hf", "3a", 0, 0, 0.4999], ["Hf", "3a", 0, 0, 0.6234], ["Fe", "3a", 0, 0, 0.3123], ["Fe", "3a", 0, 0, 0.8126], ["Fe", "9b", 0.166, 0.834, 0.3976], ["Fe", "9b", 0.1675, 0.8325, 0.8942]], "relaxed_in": "r²SCAN", "starting_structure": "a calculated one from the Alexandria database"}, "ground_state": {"method": "r²SCAN", "program": "dft", "energy_above_hull_meV_per_atom": 32, "magnetic_order": "ferrimagnetic"}, "notes_on_the_results": {"notes": ["Spin–orbit coupling is added to the collinear state by second variation. In r²SCAN the spin moments within atomic spheres are Y −0.44, Hf1 −0.65, Hf2 −0.60, Hf3 −0.72, Fe1 2.53, Fe2 2.49, Fe3 2.51, Fe4 2.50 μB. The magnetic atoms are taken to be those of Fe1, Fe2, Fe3 and Fe4.", "The easy axis is c. Spins at right angles to it, along a, cost 0.137 meV per magnetic atom more, so K = 0.98 MJ/m³, to within about 0.03 from the k-points and how they are summed.", "In meV per magnetic atom, the energy along a less that along c is made of +0.134 from spin–orbit coupling in second variation with smearing, +0.003 from removing the smearing and +0.000 from the dipolar fields between the atoms (without a sample's shape). Half the change in each element's spin–orbit energy is Y −0.014, Hf +0.138, Fe +0.001. That splits what two elements cause together equally between them, and would add up to the first part if second order were exact.", "Orbital moments are means over a site's atoms, projected on orthogonalised (Löwdin) atomic orbitals, in second variation, and positive where parallel to the atom's spin.", "The dipolar part is summed over the spin density of the run without spin–orbit coupling. It leaves out each atom's field on itself, taking an atom to be all the points that lie nearest to it.", "In its projected form, r²SCAN sees the spin density only along the direction that is being tested, so a tilt of the spins away from that direction has no exchange field. Symmetry lets the spins cant when they lie along some of these directions. The projected form leaves out the energy of that canting, which can exceed the whole anisotropy, and reverse its sign.", "The finest k-mesh has 6,912 points. The directions' energies are summed on it by tetrahedra, which have no smearing but converge more slowly with the k-mesh. The density, the spin and orbital moments and the elements' shares have a Gaussian smearing of 0.1 eV. The PAW data and the cutoff, of 561 eV, are the defaults of the DFT code."]}, "run_times": {"this_property": ["r²SCAN single point (12 atoms, 256 k-points, spin-polarised): 81 s on 8 vCPUs (Intel Xeon).", "NumPy and SciPy, dipolar sum over the spin density: 9 s on 8 vCPUs (Intel Xeon).", "r²SCAN single point with force-theorem magnetic anisotropy, continued from the converged state, 2 runs (12 atoms, 256 k-points, spin-polarised): 10 min (2,048-point k-mesh for the non-self-consistent bands) and 16 min (6,912-point k-mesh for the non-self-consistent bands) on 8 vCPUs (Intel Xeon).", "Together these used 3.6 vCPU-hours."]}}